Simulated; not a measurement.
{"formula": "GaHCl2", "space_group": "C2/c", "property": "refractive index and optical absorption", "method": {"name": "r²SCAN+rVV10 by independent particles, moved to HSE06's gap, without excitons, local fields, phonons or spin–orbit coupling", "program": "dft", "known_error": "In our tests on three crystals of molecules or rare-gas atoms the refractive index was 6 to 9% too high, partly because their relaxed cells are denser than the measured ones."}, "notes": ["The onsets rest on HSE06's gap, which is too narrow in such crystals, and leave out excitons, which lower a real edge and so take back much of that error, or reverse it. In our two tests, that gap lay 0.3 and 0.4 eV above the measured edge of absorption.", "Coordinates of k are in the reciprocal axes of the conventional cell.", "The remaining notes are on the crystal's structure and ground state.", "In a crystal of molecules, the gap in r²SCAN+rVV10 was typically 35 to 45% narrower than by G₀W₀ in our tests."], "structure": {"cell": {"a": 6.146, "b": 11.772, "c": 9.641, "beta": 94.28}, "sites": [["Ga", "8f", 0.1993, 0.1294, 0.0793], ["H", "8f", 0.1209, 0.4454, 0.8542], ["Cl", "8f", 0.1515, 0.1096, 0.4214], ["Cl", "8f", 0.2415, 0.3197, 0.1474]], "relaxed_in": "r²SCAN+rVV10", "starting_structure": "a measured one from the Crystallography Open Database"}, "values": {"refractive_index_at_long_wavelengths": 1.74, "electronic_permittivity": 3.02, "refractive_index_at_589_nm": 1.77, "refractive_index_at_589_nm_by_polarisation": {"at 28° from c": 1.75, "along b": 1.77, "at 24° from a": 1.78}, "birefringence_at_long_wavelengths": 0.033, "birefringence_at_589_nm": 0.034, "abbe_number": 40, "onset_of_direct_absorption_at_1_per_μm_eV": 6.32, "onset_above_band_gap_eV": 0.13, "onset_of_direct_absorption_at_10_per_μm_eV": 6.46, "direct_absorption_at_589_nm_per_μm": 0, "efficiency_of_an_ideal_solar_cell_0.5_μm_thick_by_direct_absorption_percent": 0.0}, "ground_state": {"method": "r²SCAN+rVV10", "program": "dft", "energy_above_hull_meV_per_atom": 23, "magnetic_order": "none"}, "notes_on_the_results": {"notes": ["Every transition is moved up by 0.92 eV, which makes the least direct gap 6.27 eV, as in HSE06. The band gap in HSE06 is 6.19 eV, and without phonons nothing is absorbed between the two.", "The transition across r²SCAN+rVV10's least direct gap, at a point near k = (0.48, 0.3, 0.19), is weak: its Kane energy 2|p|²/m is 0.03 eV, as a mean over polarisations. The first transition at that point whose mean Kane energy is 1 eV or more lies 0.25 eV higher.", "Some polarisation reaches 1 per μm at 6.31 eV, and at 6.47 eV all of them do, a spread of 0.16 eV. The first polarisation lies at 30° from a and the last at 37° from c, 79° apart.", "Up to 13 eV, the mean ε₂, smoothed by 0.1 eV, has a peak of 5.1 at 9.5 eV."]}, "run_times": {"this_property": ["HSE06 single point with band energies (16 atoms, 18 k-points, bands at 7 k-points): 13 s on 16 vCPUs (AMD EPYC).", "r²SCAN+rVV10 single point with independent-particle optics (16 atoms, 48 k-points, 122 bands, k·p interpolation between the k-points): 70 s on 4 vCPUs (AMD EPYC).", "r²SCAN+rVV10 single point with independent-particle optics (16 atoms, 48 k-points, 1 k-point for the optics, 39 empty bands): 39 s on 4 vCPUs (AMD EPYC).", "Together these used 11 vCPU-minutes."]}}